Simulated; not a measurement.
{"formula": "Zn3Se2S", "space_group": "Cc", "property": "point defect", "of": {"defect": "Al on Zn's site", "site": ["Zn", "4a", 0.0034, 0.2432, 0.513]}, "method": {"name": "HSE06 supercell at one k-point, with the atoms held where r²SCAN left them after a search in PBEsol, and corrected for its size", "program": "VASP 6.6.1, with our DFT code for the band gap and the permittivities, and pydefect 0.10.1 for the correction"}, "notes": ["Charges from +1 to −1 were calculated, in a supercell of 48 atoms whose images lie 10.4 Å apart. There, at one mean-value k-point, away from Γ, VASP relaxed 14 defect structures with PBEsol, and then, with r²SCAN, the best at each charge that the defect held. A relaxation stops, often at its first step in the second functional, once it is predicted to gain under 4 meV more in the first or 8 meV in the second, and that gain is counted. One that runs out of steps may have up to 50 meV left. The size correction (after Kumagai and Oba) uses a static permittivity of 9.2. Of three sites it is on the one that is lowest at a charge of +1, by 0.00 and 0.00 eV in PBEsol. Its other charges were started only there, and on another site its levels may differ.", "Only the nearest neighbours are listed, so longer bonds may be left out.", "The remaining notes are on the crystal's structure and ground state.", "The gap in r²SCAN is typically 20 to 30% too narrow, by our tests."], "caution": "Some of these results are doubtful; see the notes after them.", "structure": {"cell": {"a": 6.825, "b": 11.823, "c": 6.822, "beta": 109.44}, "sites": [["Zn", "4a", 0, 0.0775, 0], ["Zn", "4a", 0.0034, 0.2432, 0.513], ["Zn", "4a", 0.0186, 0.4165, 0.0135], ["Se", "4a", 0.3817, 0.084, 0.1335], ["Se", "4a", 0.3826, 0.2521, 0.6334], ["S", "4a", 0.3823, 0.4187, 0.1342]], "relaxed_in": "r²SCAN", "starting_structure": "a calculated one from the Alexandria database"}, "values": {"host_band_gap_eV": 2.67, "stable_charges": [1, 0], "transition_levels": [{"charges": "+1/0", "above_valence_band_eV": 2.65, "below_conduction_band_eV": 0.03, "kind": "shallow donor"}]}, "ground_state": {"method": "r²SCAN", "program": "our DFT code", "energy_above_hull_meV_per_atom": 5, "magnetic_order": "none"}, "notes_on_the_results": {"notes": ["VASP then ran HSE06 on two of the defect's structures and on the perfect cell, with the atoms held. Those are the states that were stable in r²SCAN or might become so, and the hybrid hasn't tested any other charge. The valence-band top is the perfect cell's highest level, moved by r²SCAN's step from its k-point to the true top, and the gap of 2.7 eV is HSE06's by our DFT code.", "As the Fermi level rises through the gap, the defect's charge goes from +1 to 0. (+1/0) is shallow: no deeper state of its electron was found, and a hydrogen-like model with a calculated band mass of 0.16 free-electron masses binds it by roughly 0.025 eV. No negative state was found to be stable in the gap.", "Counting from the valence-band top, the study from r²SCAN's energies, in the same gap, has (+1/0) shallow, about 0.025 eV from the conduction-band bottom by a hydrogen-like model.", "At a charge of +1, it has 1 S at 2.29 Å and 3 Se at 2.39 Å, where Zn had 1 S at 2.34 Å and 3 Se at 2.44 Å.", "In HSE06 some of the charge is in a band at a charge of 0, so that state is left out.", "These further numbers aren't settled. A state at a charge of 0 isn't counted, since some of the charge is in a band. If it is counted, then by HSE06's own states, at +1 and 0, (+1/0) lies 0.61 eV inside the conduction band. The energy of so spread an electron depends on the cell. At its one k-point, the perfect crystal's lowest empty level lies 0.99 eV above the conduction-band bottom, and the electron gains up to 0.13 eV by exchange with itself.", "A shallow level's depth isn't the hybrid's own, since the model takes its mass and permittivity from the study in r²SCAN. HSE06 often makes so wide a gap too narrow, by a few tenths of an eV or, in the widest, by over 2 eV, so levels may lie further from one edge or both than is given, and one just inside the true gap may be missed."], "on_the_method": {"known_error": "Twenty donors' levels were 0.13 eV from measured ones on average, but the eight deeper than 0.1 eV were 0.3 off and the worst 1.2."}}, "run_times": {"this_property": ["Our DFT code, r²SCAN single point (12 atoms, 36 k-points): 8 s on 4 vCPUs (AMD EPYC 9R45).", "Our DFT code, HSE06 single point with band energies (12 atoms, 36 k-points, bands at 1 k-point): 87 s on 16 vCPUs (AMD EPYC).", "Our DFT code, r²SCAN single point with band energies (12 atoms, 80 k-points, bands at 4 k-points): 19 s on 4 vCPUs (Intel Xeon).", "Our DFT code, r²SCAN DFPT Γ-point phonons, permittivity and Born charges with their ground state (12 atoms, 4×4×4 k-mesh, 6×6×6 k-mesh for the density and further k-points of its own for the field's response): 2.6 min on 16 vCPUs (AMD EPYC).", "pydefect, finite-size charge corrections, 14 runs: 2 to 3 s each on 4 vCPUs, summing to 30 s.", "Its runs, timed or not, include those on the perfect crystal, and the semilocal search for the defect's structures."]}}